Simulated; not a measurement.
{"formula": "ScW3B4", "space_group": "Pmm2", "property": "Bader charges", "method": {"name": "r²SCAN, with Bader's analysis of the density", "program": "our DFT code", "known_error": "In our tests on over 100 crystals, our DFT code's and VASP's mean charges of an element differed by 0.01 e in the median, and by about 0.3 e at most, in perchlorates, where our DFT code's match a calculation with all the electrons."}, "notes": ["Sites are numbered by element in the order of the structure's list, and are given only where an element's atoms differ by 0.05 e or more.", "A Bader charge is not an oxidation state: in a salt it's usually smaller, and in an alloy it also counts how the atoms share the space.", "Our own script averages the atoms' charges, and gives any maximum of the density on a bond between two like atoms of a non-metal or metalloid to those atoms.", "Electrons between the atoms, as in an electride, count as an atom's unless the density has a maximum there.", "The values leave out spin–orbit coupling."], "structure": {"cell": {"a": 3.109, "b": 3.224, "c": 8.597}, "sites": [["Sc", "1a", 0, 0, 0], ["W", "1b", 0, 0.5, 0.5005], ["W", "1c", 0.5, 0, 0.7013], ["W", "1d", 0.5, 0.5, 0.2194], ["B", "1a", 0, 0, 0.295], ["B", "1b", 0, 0.5, 0.7855], ["B", "1c", 0.5, 0, 0.4159], ["B", "1d", 0.5, 0.5, 0.8963]], "relaxed_in": "r²SCAN", "starting_structure": "a calculated one, made by putting other elements into a structure from the Materials Project or the Crystallography Open Database and relaxing it with the learned potential PET-OMat"}, "values": {"mean_charges_e": {"Sc": 1.51, "W": 0.68, "B": -0.89}, "charges_of_unlike_sites_e": {"W1": 0.81, "W2": 0.81, "W3": 0.42, "B1": -0.86, "B2": -0.84, "B3": -0.8, "B4": -1.04}, "mean_basin_volumes_Å3": {"Sc": 9.0, "W": 13.9, "B": 8.9}}, "ground_state": {"method": "r²SCAN", "program": "our DFT code", "energy_above_hull_meV_per_atom": 66, "magnetic_order": "none"}, "run_times": {"this_property": ["Our DFT code, r²SCAN single point with Bader charges (8 atoms, 968 k-points): 30 s on 4 vCPUs (AMD EPYC)."]}}